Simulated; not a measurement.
{"formula": "Pb2ZrTiO6", "space_group": "R3m", "property": "a dopant's or impurity's charge states, levels and formation energy", "of": {"defect": "V on Zr's site"}, "series": ["Guests on Zr's site in Pb2ZrTiO6 (R3m)", "V on Zr's site in different crystals"], "results": {"r²SCAN": {"method": {"name": "r²SCAN supercell at one k-point, searched from several starting structures in PBEsol, corrected for its size, and set against HSE06's band edges, with the energies of the states that are stable or nearly so from a larger supercell of 130 atoms", "program": "VASP 6.6.1 for the supercells and the alignment of the band edges, and our DFT code for the host's permittivities, gap in HSE06 and competing phases, with our own scripts for the search, the relaxations and the size correction", "known_error": "As it's run here, against 45 measured levels of 3d metals on a site (19 in Si or Ge), this method was 0.21 eV off on average, or 17% of the gap (101% at worst), and mostly too high, where guessing mid-gap is 24% off. Any that it didn't find in the gap (8) count as at its edge. That missed our pass mark, since it often mistook the change from one guest to another. As it's run here, 30 levels of 3d metals were 0.19 eV from measured ones on average, or 22% of their mean depth, and mostly too high. Any that it didn't find in the gap (1) count as at its edge. The tests of the method as it's run here weren't blind: the calculation, and our rules for which values count, were refined after results on those cases had been seen, though nothing was fitted to them. With earlier builds and no larger supercell, a blind test passed our mark on 28 levels of Ti to Cu, nearly all in tetrahedral semiconductors, whose depths were 0.18 eV from measured ones on average (21% of the mean depth), though both in gaps of over 3.5 eV were 0.8 eV too high. Formation energies were checked only for 8 interstitial 3d metals in Si, and were 0.43 eV (16%) from measured ones on average, and mostly too low.", "formation_energies": "They are VASP's, all lowered by 0.25 eV, which is our DFT code's difference from it on single points at a charge of +1, each with its own elements. That is because VASP's PAW files here are lighter. At a charge of −2 the shifted energy still lies about 0.17 eV below our DFT code's."}, "values": {"host_band_gap_in_HSE06_eV": 3.88, "stable_charges": [1, 0, -1, -2], "further_charges_may_be_stable": true, "transition_levels": [{"charges": "+1/0", "above_valence_band_eV": 2.14, "below_conduction_band_eV": 1.74}, {"charges": "0/-1", "above_valence_band_eV": 2.48, "below_conduction_band_eV": 1.4}, {"charges": "-1/-2", "above_valence_band_eV": 2.9, "below_conduction_band_eV": 0.98}], "formation_energy_with_fermi_level_at_valence_band_top_eV": {"+1": -1.77, "0": 0.37, "-1": 2.86, "-2": 5.75}, "formation_energy_with_fermi_level_in_mid_gap_eV": 0.17, "growth_for_these_energies": {"favours_the_defect": "most", "chemical_potentials_from_elements_at_0_K_eV": {"V": -3.65, "Zr": -6.26}, "in_equilibrium_with": ["the phases into which the crystal would decompose, in its place", "elemental Pb", "solid PbO from the Materials Project", "solid Pb₄V₂O₉ from the Materials Project", "solid ZrO₂ from the Materials Project"]}, "unpaired_electrons": {"+1": 0, "0": 1, "-1": 2, "-2": 3}, "capture_of_a_carrier": {"charge_before": 0, "captures": "hole", "zero_phonon_line_eV": 2.14, "relaxation_energy_eV": 0.96, "mean_phonon_energy_meV": 62, "huang_rhys_factor": null, "classical_barrier_to_nonradiative_capture_eV": 0.36, "emission_peak_if_radiative_eV": 1.18, "emission_width_at_300_K_eV": 0.63}}, "bader_charges": {"method": "Bader's partition of r²SCAN's density in our DFT code, on VASP's structures and spins, in units of e. They are usually much smaller than formal charges.", "by_the_cell's_charge": {"+1": {"guest": 2.31, "atom_that_it_replaces": 2.64, "nearest_neighbours": [{"element": "O", "count": 3, "mean_charge": -1.08, "in_the_perfect_crystal": -1.31}]}, "0": {"guest": 2.14, "atom_that_it_replaces": 2.64, "nearest_neighbours": [{"element": "O", "count": 4, "mean_charge": -1.21, "in_the_perfect_crystal": -1.3}]}, "−1": {"guest": 1.93, "atom_that_it_replaces": 2.64, "nearest_neighbours": [{"element": "O", "count": 6, "mean_charge": -1.28, "in_the_perfect_crystal": -1.3}]}, "−2": {"guest": 1.67, "atom_that_it_replaces": 2.64, "nearest_neighbours": [{"element": "O", "count": 6, "mean_charge": -1.3, "in_the_perfect_crystal": -1.3}]}}}, "second_code": {"method": "Our DFT code repeated the stable states in r²SCAN as single points on VASP's structures and spins, with its own PAW files and its own energies of the elements. It then searched each for a lower electronic state, with the spin free and the atoms held. The structures, the band edges, any change in a larger supercell and any hydrogen-like estimate are taken from the first calculation, so those aren't checked.", "levels_above_valence_band": {"(+1/0)": {"VASP_eV": 2.14, "dft_eV": 2.2, "difference_as_percent_of_the_gap": 1.4}, "(0/−1)": {"VASP_eV": 2.48, "dft_eV": 2.54, "difference_as_percent_of_the_gap": 1.5}, "(−1/−2)": {"VASP_eV": 2.9, "dft_eV": 2.95, "difference_as_percent_of_the_gap": 1.4}}, "formation_energy_from_the_elements_in_mid_gap": {"VASP_eV": 3.03, "dft_eV": 2.78, "difference_as_percent": -8.2}, "search_by_charge": {"+1": "It found no state more than 0.05 eV lower.", "0": "It found no state more than 0.05 eV lower.", "−1": "It found no state more than 0.05 eV lower.", "−2": "It found no state more than 0.05 eV lower."}}, "g0w0": {"method": "Our DFT code ran G₀W₀ from r²SCAN, without spin–orbit coupling, on the host's own cell, with a k-mesh of 4×4×4, and on the defect's closed shells, with the supercell's 60 sites and one k-point. A closed shell's quasiparticle gives the level with the atoms held, and our own code corrects that for the cell's size, taking its charge as a point. VASP's energy of the relaxation that follows is added where an electron leaves, and subtracted where one arrives. A level that takes several electrons at once is the mean of its steps. These levels weren't converged in the cell's size or checked against measurements, and a d or f level can depend strongly on the functional from which G₀W₀ starts.", "host's_gap_eV": 4.11, "levels": {"(+1/0)": {"r²SCAN's_level_as_percent_of_HSE06's_gap": 55, "G₀W₀'s_level_above_its_valence_band_eV": 2.23, "as_percent_of_its_gap": 54, "steps": [{"from_charge": 1, "to_charge": 0, "G₀W₀'s_level_with_the_atoms_held_eV": 3.21, "r²SCAN's_relaxation_energy_eV": 0.95, "change_in_a_larger_supercell_eV": -0.03}]}}}}, "HSE06": {"method": {"name": "HSE06 supercell at one k-point, with the atoms relaxed from where r²SCAN left them after a search in PBEsol, and corrected for its size, with r²SCAN's changes of energy in a larger supercell of 130 atoms", "program": "Our DFT code, after the semilocal runs in VASP 6.6.1, with our own scripts for the search, the relaxations and the size correction", "known_error": "As it's run here, against 45 measured levels of 3d metals on a site (19 in Si or Ge), this method was 0.18 eV off on average, or 16% of the gap (101% at worst), where guessing mid-gap is 24% off. Any that it didn't find in the gap (7) count as at its edge. That missed our pass mark, since it often mistook the change from one guest to another. As it's run here, 30 levels of 3d metals were 0.18 eV from measured ones on average, or 21% of their mean depth. Any that it didn't find in the gap (5) count as at its edge. The tests of the method as it's run here weren't blind: the calculation, and our rules for which values count, were refined after results on those cases had been seen, though nothing was fitted to them."}, "values": {"host_band_gap_eV": 3.92, "stable_charges": [1, 0, -1, -2, -3], "transition_levels": [{"charges": "+1/0", "above_valence_band_eV": 1.82, "below_conduction_band_eV": 2.1}, {"charges": "0/-1", "above_valence_band_eV": 2.31, "below_conduction_band_eV": 1.61}, {"charges": "-1/-2", "above_valence_band_eV": 3.01, "below_conduction_band_eV": 0.91}, {"charges": "-2/-3", "above_valence_band_eV": 3.19, "below_conduction_band_eV": 0.73}], "capture_of_a_carrier": {"charge_before": 1, "captures": "electron", "zero_phonon_line_eV": 2.1, "relaxation_energy_eV": 1.23, "mean_phonon_energy_meV": 85, "huang_rhys_factor": null, "classical_barrier_to_nonradiative_capture_eV": 0.16, "emission_peak_if_radiative_eV": 0.87, "emission_width_at_300_K_eV": 0.79}}}, "DD-RSH-CAM": {"method": {"name": "DD-RSH-CAM supercell at one k-point, with the atoms relaxed from where r²SCAN left them after a search in PBEsol, and corrected for its size, with r²SCAN's changes of energy in a larger supercell of 130 atoms", "program": "Our DFT code, after the semilocal runs in VASP 6.6.1, with our own scripts for the search, the relaxations and the size correction", "known_error": "As it's run here, against 42 measured levels of 3d metals on a site (19 in Si or Ge), this method was 0.23 eV off on average, or 19% of the gap (89% at worst), where guessing mid-gap is 24% off. Any that it didn't find in the gap (7) count as at its edge. That missed our pass mark, since it often mistook the change from one guest to another. It gave no value for 3 more. As it's run here, 27 levels of 3d metals were 0.44 eV from measured ones on average, or 51% of their mean depth. We count that as a miss. Any that it didn't find in the gap (7) count as at its edge. It gave no value for 3 more, which may be the harder ones. The tests of the method as it's run here weren't blind: the calculation, and our rules for which values count, were refined after results on those cases had been seen, though nothing was fitted to them."}, "values": {"host_band_gap_eV": 4.42, "stable_charges": [1, 0, -1, -2, -3], "transition_levels": [{"charges": "+1/0", "above_valence_band_eV": 1.55, "below_conduction_band_eV": 2.86}, {"charges": "0/-1", "above_valence_band_eV": 2.12, "below_conduction_band_eV": 2.29}, {"charges": "-1/-2", "above_valence_band_eV": 3.08, "below_conduction_band_eV": 1.34}, {"charges": "-2/-3", "above_valence_band_eV": 3.25, "below_conduction_band_eV": 1.16}], "capture_of_a_carrier": {"charge_before": 0, "captures": "electron", "zero_phonon_line_eV": 2.29, "relaxation_energy_eV": 1.6, "mean_phonon_energy_meV": 81, "huang_rhys_factor": null, "classical_barrier_to_nonradiative_capture_eV": 0.07, "emission_peak_if_radiative_eV": null, "emission_width_at_300_K_eV": null}}}}, "agreement": "The functionals r²SCAN, HSE06 and DD-RSH-CAM agree that this defect can turn positive (a donor level) or negative (an acceptor level), but not on its charges: in r²SCAN it is stable at a charge of +1, 0, −1 and −2; in HSE06 and DD-RSH-CAM at +1, 0, −1, −2 and −3. A level counts here however deep it is, and needn't dope the crystal. Further charges may be stable in r²SCAN. Of the levels that can be compared, (+1/0) differs most: r²SCAN, HSE06 and DD-RSH-CAM put it 55%, 46% and 35% of the way up their gaps, and differ by 20% of the gap. These results aren't independent: the hybrids start from r²SCAN's structures and spins, or from each other's, and try no other charge, and r²SCAN takes HSE06's band edges. At a charge of −3 their spins differ, with a net moment of 0 μB in r²SCAN, 2 μB in HSE06 and 2 μB in DD-RSH-CAM.", "formation_energy_from_the_elements_in_mid_gap": {"about": "The guest comes from its element at 0 K, and any atom that it replaces returns to its own, so no compound limits their chemical potentials. The Fermi level is in the middle of HSE06's gap, and each method has its own lowest charge there. The elements have r²SCAN's structures and magnetic orders in each method, but for weak moments and moves worth under 0.05 eV, and any change that r²SCAN found in a larger supercell is added in each. Unless it's noted otherwise, the r²SCAN and rev-vdW-DF2 values are VASP's, shifted by our DFT code's difference from it on single points in r²SCAN. The HSE06 value comes from the same code and supercells as its levels, with no dispersion forces. The rev-vdW-DF2 value comes from single points in VASP on r²SCAN's structures and spins, at each charge within 0.5 eV of the lowest in r²SCAN. HSE06's and rev-vdW-DF2's formation energies haven't been checked against measurements. The charge in mid-gap is +1 in r²SCAN, 0 in HSE06, +1 in rev-vdW-DF2. HSE06's value rests on elemental V and Zr, and a hybrid is poorly suited to a metal with partly filled d bands. The shift of VASP's values is 0.25 eV downwards.", "r²SCAN": {"program": "VASP, shifted towards our DFT code", "charge": 1, "energy_eV": 2.78}, "HSE06": {"program": "our DFT code", "charge": 0, "energy_eV": 2.69, "by_charge_with_fermi_level_at_valence_band_top_eV": {"+1": 0.88, "0": 2.69, "−1": 5.0, "−2": 8.02, "−3": 11.2}}, "rev-vdW-DF2": {"program": "VASP, shifted towards our DFT code", "charge": 1, "energy_eV": 2.64}, "agreement": {"on_the_sign": "they agree", "spread_eV": 0.14, "spread_as_percent_of_the_mean_size": 5}}, "explaining_quantities": {"about": "These are for the first supercell, and the charges that came out stable, except those whose energy is only an estimate. Each functional relaxes from the last one's structure, and stops once it's predicted to gain under 8 meV more (16 in r²SCAN, after its first step), so distances may be a few hundredths of an Å off its own minimum, or still the last one's. One k-point can split bonds that should be equal, by as much as 6% for a soft centre in a narrow gap, and so a splitting of that size doesn't show a real distortion. A guest's move off its site may be false too. Orbitals are Kohn–Sham ones at the supercell's one k-point, which misses the band edges, and count from that functional's own valence-band top with no correction for the cell's charge, so they aren't transition levels. The nearest atoms needn't all be bonded.", "host_band_edges_on_r²SCAN's_structure_with_the_mean_potentials_aligned": {"r²SCAN": {"valence_band_top_eV": 0.0, "conduction_band_bottom_eV": 2.99}, "HSE06": {"valence_band_top_eV": -0.43, "conduction_band_bottom_eV": 3.45}}, "host_static_permittivity_in_r²SCAN_principal_values": [30.0, 177.4, 177.4], "r²SCAN": {"moments_and_shares": "within VASP's atomic spheres", "nearest_atoms_of_the_replaced_atom_Å": {"O": [2.02, 2.02, 2.02, 2.19, 2.19, 2.2]}, "by_charge": {"+1": {"nearest_atoms_Å": {"O": [1.73, 1.74, 1.74, 2.15, 2.19, 2.22]}, "guest_off_its_site_Å": 0.07, "largest_move_of_a_host_atom_Å": 0.29, "the_cell's_moment_μB": 0, "highest_filled_orbital": {"eV": -0.22, "percent_on_the_guest": 0}, "lowest_empty_orbital": {"eV": 2.22, "percent_on_the_guest": 75}}, "0": {"nearest_atoms_Å": {"O": [1.71, 1.91, 1.93, 2.09, 2.1, 2.3]}, "guest_off_its_site_Å": 0.13, "largest_move_of_a_host_atom_Å": 0.39, "the_cell's_moment_μB": 1, "moment_on_the_guest_μB": 0.96, "highest_filled_orbital": {"eV": 1.35, "percent_on_the_guest": 76}, "lowest_empty_orbital": {"eV": 2.52, "percent_on_the_guest": 75}}, "-1": {"nearest_atoms_Å": {"O": [1.91, 1.92, 2.09, 2.11, 2.11, 2.13]}, "guest_off_its_site_Å": 0.08, "largest_move_of_a_host_atom_Å": 0.35, "the_cell's_moment_μB": 2, "moment_on_the_guest_μB": 1.75, "highest_filled_orbital": {"eV": 1.82, "percent_on_the_guest": 79}, "lowest_empty_orbital": {"eV": 2.86, "percent_on_the_guest": 76}}, "-2": {"nearest_atoms_Å": {"O": [2.08, 2.08, 2.1, 2.1, 2.11, 2.11]}, "guest_off_its_site_Å": 0.14, "largest_move_of_a_host_atom_Å": 0.41, "the_cell's_moment_μB": 3, "moment_on_the_guest_μB": 2.31, "highest_filled_orbital": {"eV": 2.39, "percent_on_the_guest": 79}, "lowest_empty_orbital": {"eV": 3.15, "percent_on_the_guest": 4}}}}, "HSE06": {"moments_and_shares": "Hirshfeld's and Voronoi's, in our DFT code", "nearest_atoms_of_the_replaced_atom_Å": {"O": [2.0, 2.01, 2.01, 2.21, 2.21, 2.22]}, "by_charge": {"+1": {"nearest_atoms_Å": {"O": [1.69, 1.69, 1.69, 2.18, 2.22, 2.25]}, "guest_off_its_site_Å": 0.06, "largest_move_of_a_host_atom_Å": 0.33, "the_cell's_moment_μB": 0, "highest_filled_orbital": {"eV": -0.22, "percent_on_the_guest": 0}, "lowest_empty_orbital": {"eV": 3.39, "percent_on_the_guest": 63}}, "0": {"nearest_atoms_Å": {"O": [1.67, 1.89, 1.91, 2.1, 2.12, 2.34]}, "guest_off_its_site_Å": 0.13, "largest_move_of_a_host_atom_Å": 0.41, "the_cell's_moment_μB": 1, "moment_on_the_guest_μB": 0.94, "highest_filled_orbital": {"eV": 0.51, "percent_on_the_guest": 53}, "lowest_empty_orbital": {"eV": 3.84, "percent_on_the_guest": 60}}, "-1": {"nearest_atoms_Å": {"O": [1.91, 1.92, 2.09, 2.13, 2.14, 2.15]}, "guest_off_its_site_Å": 0.1, "largest_move_of_a_host_atom_Å": 0.37, "the_cell's_moment_μB": 2, "moment_on_the_guest_μB": 1.78, "highest_filled_orbital": {"eV": 0.99, "percent_on_the_guest": 65}, "lowest_empty_orbital": {"eV": 4.1, "percent_on_the_guest": 19}}, "-2": {"nearest_atoms_Å": {"O": [2.09, 2.1, 2.13, 2.14, 2.14, 2.16]}, "guest_off_its_site_Å": 0.14, "largest_move_of_a_host_atom_Å": 0.43, "the_cell's_moment_μB": 3, "moment_on_the_guest_μB": 2.51, "highest_filled_orbital": {"eV": 2.15, "percent_on_the_guest": 76}, "lowest_empty_orbital": {"eV": 4.12, "percent_on_the_guest": 1}}, "-3": {"nearest_atoms_Å": {"O": [2.08, 2.12, 2.13, 2.13, 2.15, 2.16]}, "guest_off_its_site_Å": 0.14, "largest_move_of_a_host_atom_Å": 0.42, "the_cell's_moment_μB": 2, "moment_on_the_guest_μB": 2.53, "highest_filled_orbital": {"eV": 2.29, "percent_on_the_guest": 0}, "lowest_empty_orbital": {"eV": 4.16, "percent_on_the_guest": 1}}}}, "DD-RSH-CAM": {"moments_and_shares": "Hirshfeld's and Voronoi's, in our DFT code", "nearest_atoms_of_the_replaced_atom_Å": {"O": [2.0, 2.0, 2.01, 2.22, 2.22, 2.23]}, "by_charge": {"+1": {"nearest_atoms_Å": {"O": [1.68, 1.68, 1.68, 2.18, 2.23, 2.27]}, "guest_off_its_site_Å": 0.05, "largest_move_of_a_host_atom_Å": 0.35, "the_cell's_moment_μB": 0, "highest_filled_orbital": {"eV": -0.2, "percent_on_the_guest": 0}, "lowest_empty_orbital": {"eV": 3.97, "percent_on_the_guest": 63}}, "0": {"nearest_atoms_Å": {"O": [1.66, 1.88, 1.9, 2.11, 2.13, 2.36]}, "guest_off_its_site_Å": 0.14, "largest_move_of_a_host_atom_Å": 0.43, "the_cell's_moment_μB": 1, "moment_on_the_guest_μB": 0.98, "highest_filled_orbital": {"eV": -0.13, "percent_on_the_guest": 7}, "lowest_empty_orbital": {"eV": 4.55, "percent_on_the_guest": 58}}, "-1": {"nearest_atoms_Å": {"O": [1.92, 1.92, 2.08, 2.13, 2.14, 2.15]}, "guest_off_its_site_Å": 0.11, "largest_move_of_a_host_atom_Å": 0.39, "the_cell's_moment_μB": 2, "moment_on_the_guest_μB": 1.82, "highest_filled_orbital": {"eV": 0.16, "percent_on_the_guest": 35}, "lowest_empty_orbital": {"eV": 4.77, "percent_on_the_guest": 6}}, "-2": {"nearest_atoms_Å": {"O": [2.11, 2.11, 2.14, 2.17, 2.17, 2.19]}, "guest_off_its_site_Å": 0.13, "largest_move_of_a_host_atom_Å": 0.44, "the_cell's_moment_μB": 3, "moment_on_the_guest_μB": 2.62, "highest_filled_orbital": {"eV": 1.39, "percent_on_the_guest": 77}, "lowest_empty_orbital": {"eV": 4.76, "percent_on_the_guest": 0}}, "-3": {"nearest_atoms_Å": {"O": [2.1, 2.13, 2.14, 2.16, 2.18, 2.19]}, "guest_off_its_site_Å": 0.13, "largest_move_of_a_host_atom_Å": 0.43, "the_cell's_moment_μB": 2, "moment_on_the_guest_μB": 2.62, "highest_filled_orbital": {"eV": 1.56, "percent_on_the_guest": 0}, "lowest_empty_orbital": {"eV": 4.83, "percent_on_the_guest": 1}}}}}, "structure": {"host": {"relaxed_in": "r²SCAN", "relaxed_by": "our DFT code", "cell": {"a": 5.734, "c": 14.243}, "sites": [["Pb", "3a", 0, 0, 0], ["Pb", "3a", 0, 0, 0.4975], ["Zr", "3a", 0, 0, 0.7297], ["Ti", "3a", 0, 0, 0.2297], ["O", "9b", 0.1667, 0.8333, 0.2936], ["O", "9b", 0.1768, 0.8232, 0.7988]], "starting_structure": "a calculated one from the Materials Project"}, "defect_in_r²SCAN": {"supercell_vectors_Å": [[5.734, -6.621, -4.748], [-2.867, 8.276, -4.748], [5.734, 6.621, 4.748]], "the_16_nearest_atoms_from_the_guest_by_charge_Å": {"+1": [["O", 1.33, -0.76, 0.8], ["O", -0.01, 1.55, 0.78], ["O", -1.34, -0.77, 0.8], ["O", -0.01, -1.56, -1.48], ["O", 1.4, 0.83, -1.47], ["O", -1.42, 0.85, -1.47], ["Pb", -0.01, 0.03, -3.31], ["Pb", -2.81, -1.55, -1.0], ["Pb", -0.02, 3.23, -1.01], ["Pb", 2.82, -1.57, -1.01], ["Pb", -0.01, -3.28, 1.38], ["Pb", 2.89, 1.69, 1.37], ["Pb", -2.88, 1.72, 1.36], ["Pb", 0.0, 0.06, 3.74], ["Ti", 0.0, -3.23, -2.42], ["Ti", 2.83, 1.64, -2.41]], "0": [["O", 1.25, -0.76, 0.89], ["O", -0.22, 1.67, 0.88], ["O", -1.56, -0.69, 0.91], ["O", -0.2, -1.53, -1.4], ["O", 1.28, 0.91, -1.39], ["O", -1.57, 0.9, -1.43], ["Pb", -0.13, -0.01, -3.28], ["Pb", -2.77, -1.5, -0.94], ["Pb", -0.09, 3.18, -0.92], ["Pb", -2.65, 1.56, 1.3], ["Pb", 2.86, -1.62, -0.98], ["Pb", -0.07, -3.19, 1.41], ["Pb", 2.84, 1.73, 1.39], ["Pb", -0.04, 0.08, 3.77], ["Ti", 2.72, 1.67, -2.37], ["Ti", -0.05, -3.24, -2.37]], "-1": [["O", 1.34, -0.92, 1.01], ["O", -0.15, 1.64, 1.0], ["O", -1.55, -0.88, 1.1], ["O", -0.11, -1.63, -1.33], ["O", 1.43, 0.83, -1.3], ["O", -1.49, 0.78, -1.32], ["Pb", -0.08, -0.05, -3.22], ["Pb", -2.73, -1.53, -0.85], ["Pb", -0.02, 3.17, -0.81], ["Pb", 2.78, -1.54, -0.83], ["Pb", 0.07, -2.97, 1.41], ["Pb", -2.57, 1.58, 1.41], ["Pb", 2.87, 1.64, 1.48], ["Pb", 0.08, 0.09, 3.84], ["Ti", 2.8, 1.63, -2.31], ["Ti", 0.03, -3.31, -2.3]], "-2": [["O", -0.07, 1.73, 1.16], ["O", 1.46, -0.93, 1.15], ["O", -1.47, 0.82, -1.25], ["O", 1.48, 0.84, -1.23], ["O", -1.51, -0.87, 1.18], ["O", -0.02, -1.7, -1.26], ["Pb", -0.07, -0.11, -3.15], ["Pb", -0.01, 3.15, -0.73], ["Pb", -2.77, -1.55, -0.77], ["Pb", 0.12, -2.93, 1.44], ["Pb", 2.77, -1.56, -0.75], ["Pb", -2.54, 1.58, 1.47], ["Pb", 2.76, 1.57, 1.54], ["Pb", 0.11, 0.08, 3.95], ["Ti", 2.82, 1.62, -2.26], ["Ti", -2.83, 1.69, -2.23]]}}}, "notes": {"on all the methods": ["Charges from +1 to −3 were calculated, in a supercell of 60 atoms whose images lie 10.0 Å apart. There, at one mean-value k-point, away from Γ, VASP relaxed 62 defect structures with PBEsol, and then, with r²SCAN, the best at each charge that the defect held. A relaxation stops, often at its first step in the second functional, once it is predicted to gain under 4 meV more in the first or 8 meV in the second (16 after its first step), and that gain is counted. One that runs out of steps may have up to 50 meV left. The size correction (after Kumagai and Oba) uses a static permittivity of 30 to 177 by axis. Of the structures in PBEsol, 24 began from random distortions, at charges of +1, 0, −1 and −2. Where PBEsol left other forms near the best there, the lowest few were relaxed in r²SCAN too. Last, four in PBEsol began from the best structure of a nearby charge. That stage found no clearly lower state that is counted. Since the first supercell's size can decide between close structures, one more of them, at a charge of −1, was relaxed in r²SCAN in a larger one too. No clearly lower state came of that.", "Only the nearest neighbours are listed, so longer bonds may be left out.", "Every value leaves out spin–orbit coupling, which in r²SCAN narrows the host's gap by 0.03 eV (1%).", "The host was relaxed with its symmetry kept. On a coarser k-mesh that both codes took, VASP's gap with the supercell's PAW files differs from our DFT code's in HSE06 by −0.056 eV (−1.4%), and in DD-RSH-CAM by +0.013 eV (+0.3%). The conduction-band bottom is set by our DFT code's gap, so depths below it from VASP's cells would change by as much against VASP's own.", "DD-RSH-CAM's share of exact exchange comes from the electronic permittivity in r²SCAN, and wasn't made self-consistent. Fitted to the screening in the random-phase approximation on r²SCAN's bands, its inverse range is 1.40 Å⁻¹.", "The search can still miss a lower structure. In 91 settled defects of a random sample, twelve further random starting structures at each charge that they held lowered the least energy at some Fermi level by over 0.1 eV in 11, in r²SCAN's first supercell. The median of those falls was 0.4 eV (17% of the gap), and the largest 1.9 eV. Counting unstable charges too, 27 of 424 states fell by over 0.1 eV. This record's values include no such further random structures.", "To scale any error here, 0.1 eV is 2.6% of this crystal's gap in HSE06. The tests and other runs of ours that the methods' notes cite mostly used earlier builds of the programs."], "on r²SCAN": ["Aligned by the mean electrostatic potential, HSE06's valence-band top lies 0.43 eV below r²SCAN's, and its conduction-band bottom 0.46 eV above r²SCAN's, whose gap is 2.99 eV with the supercell's settings. Unless it is said below, a deep level stays put while those edges move, so its depth changes by that edge's shift.", "With r²SCAN, VASP also relaxed the states that are stable or nearly so in a larger supercell, of 130 atoms whose images lie 12.8 Å apart, and corrected them likewise. That changed their energies by 0.00 eV at +1, −0.03 eV at 0, −0.02 eV at −1 and −0.09 eV at −2. The results include those changes, while the structures and the relaxation that follows a capture are the first cell's. Any other charge takes the change of the nearest one that was repeated. Counting from the valence-band top, the first cell alone gave (+1/0) at 2.17 eV; (0/−1) at 2.48 eV; (−1/−2) at 2.96 eV.", "At a charge of +1, it has 6 O at 1.73 to 2.22 Å, where Zr had 6 O at 2.01 to 2.21 Å. At a charge of 0, with one unpaired electron and 88% of the atoms' spin on one V, it has 6 O at 1.71 to 2.30 Å, where Zr had 6 O at 2.01 to 2.21 Å. At a charge of −1, with two unpaired electrons and 90% of the atoms' spin on one V, it has 6 O at 1.91 to 2.13 Å, where Zr had 6 O at 2.01 to 2.21 Å. At a charge of −2, with three unpaired electrons and 82% of the atoms' spin on one V, it has 6 O at 2.08 to 2.11 Å, where Zr had 6 O at 2.01 to 2.21 Å.", "These energies put the crystal 31 meV per atom above its competing phases of other formulas, so it is taken as level with them, which narrows the chemical potentials' range or fixes them.", "At a charge of 0 the defect can capture a hole from the valence-band top, which frees 2.14 eV. The atoms then move, by 6.6 amu^½ Å in mass-weighted distance, and give 0.96 eV to phonons, so the emission peaks at 1.18 eV. Of that relaxation, 0.31 eV is the correction for the cell's size, mostly for the ions' polarisation beyond it. The motion and its forces are only those within the cell. By the forces that set off that motion, the phonons' mean energy is 62 meV. That makes the band 0.58 eV wide at half its height in the cold, and 0.63 eV at 300 K. The two states' parabolas cross 0.36 eV up, which is the classical barrier to capture without light. Any error in HSE06's gap passes into these energies. Stiff modes rule the phonons' mean energy, and far softer ones the atoms' motion, so that Huang–Rhys factor can't be trusted. This isn't the light of a transition within V's own d or f shells, which wasn't calculated. In our tests of an earlier version of this method in GaN, emission peaks were 0.15 to 0.9 eV too low, or 4 to 26% of its gap.", "Where V has a partly filled d or f shell, its levels are less sure, since r²SCAN misplaces such a shell. At a charge of −3 a state with two unpaired electrons lay lowest in PBEsol, but had some of its charge in a band. So the one that was kept, with no unpaired electrons, may be an excited state, and that charge more stable than it seems.", "No formation energy is given at a charge of −3, where the spin that lay lowest in PBEsol had some of its charge in a band, so that the one that was kept may be an excited state.", "O₂ is taken as no richer than at 1000 K and 1 bar, and all else is at 0 K. With the Fermi level less than 1.77 eV above the valence-band top, or less than 1.02 eV below the conduction-band bottom, its energy is below zero, so it would form until it had pushed the Fermi level back.", "In such a compound of Pb and Ti, HSE06's gap may be too wide as well as too narrow, and the levels' depths err with it. The edges' error also passes into the formation energies of charged states, and of those with a shallow or localised carrier.", "The chemical potentials rest on energies at 0 K in r²SCAN, by our DFT code, of the elements, the host and any competing phases, each relaxed within its symmetry and searched for lower magnetic states in small cells. Those phases were picked from lists of known and predicted crystals by earlier calculations and learned potentials' estimates, so one may have been missed. Unmeasured cells that seem to be only the host with a little of the guest weren't counted."], "on HSE06": ["Our DFT code then relaxed the perfect cell and six of the defect's structures in HSE06, on the same lattice. The perfect cell's atoms moved by up to 0.04 Å, which gained 0.07 eV, and the defect's structures were given the same moves beforehand. The valence-band top and the gap of 3.92 eV are HSE06's by our DFT code for the crystal's own cell, whose atoms were relaxed likewise, but on a k-mesh and with its symmetry kept. That widened the gap by 0.04 eV.", "At each structure's end our DFT code searched for a lower electronic state, with the net spin free. The atoms were held in that search, so it can miss a state that is lower only once they have moved. For the states that count it found none more than 0.03 eV lower.", "With r²SCAN, VASP also relaxed the states that are stable or nearly so in a larger supercell, of 130 atoms whose images lie 12.8 Å apart, and corrected them likewise. That changed their energies by 0.00 eV at +1, −0.03 eV at 0, −0.02 eV at −1 and −0.09 eV at −2. HSE06 wasn't run in that cell, and its energies at those charges are given the same changes. Any other charge takes the change of the nearest one that was repeated.", "As the Fermi level rises through the gap, the defect's charge goes from +1 to 0, then −1, then −2, then −3. (+1/0) lies 1.82 eV above the valence-band top and 2.10 eV below the conduction-band bottom. (0/−1) lies 2.31 eV above the valence-band top and 1.61 eV below the conduction-band bottom. (−1/−2) lies 3.01 eV above the valence-band top and 0.91 eV below the conduction-band bottom. (−2/−3) lies 3.19 eV above the valence-band top and 0.73 eV below the conduction-band bottom.", "Counting from the valence-band top, the study from r²SCAN's energies, in HSE06's gap of 3.88 eV on r²SCAN's structure, has (+1/0) at 2.14 eV; (0/−1) at 2.48 eV; (−1/−2) at 2.89 eV.", "At a charge of +1, it has 6 O at 1.69 to 2.25 Å, where Zr had 6 O at 2.00 to 2.23 Å. At a charge of 0, with one unpaired electron and 84% of the atoms' spin on one V, it has 6 O at 1.67 to 2.34 Å, where Zr had 6 O at 2.00 to 2.23 Å. At a charge of −1, with two unpaired electrons and 89% of the atoms' spin on one V, it has 6 O at 1.91 to 2.15 Å, where Zr had 6 O at 2.00 to 2.23 Å. At a charge of −2, with three unpaired electrons and 84% of the atoms' spin on one V, it has 6 O at 2.09 to 2.16 Å, where Zr had 6 O at 2.00 to 2.23 Å. At a charge of −3, with two unpaired electrons and 65% of the atoms' spin on one V, it has 6 O at 2.08 to 2.16 Å, where Zr had 6 O at 2.00 to 2.23 Å.", "The defect's own relaxation in HSE06 gained 0.06 eV at +1, 0.03 eV at 0, 0.03 eV at −1, 0.09 eV at −2 and 0.74 eV at −3.", "At a charge of +1 the defect can capture an electron from the conduction-band bottom, which frees 2.10 eV. The atoms then move, by 6.8 amu^½ Å in mass-weighted distance, and give 1.23 eV to phonons, so the emission peaks at 0.87 eV. Of that relaxation, 0.33 eV is the correction for the cell's size, mostly for the ions' polarisation beyond it. The motion and its forces are only those within the cell. By the forces that set off that motion, the phonons' mean energy is 85 meV. That makes the band 0.76 eV wide at half its height in the cold, and 0.79 eV at 300 K. The two states' parabolas cross 0.16 eV up, which is the classical barrier to capture without light. Any error in HSE06's gap passes into these energies. Stiff modes rule the phonons' mean energy, and far softer ones the atoms' motion, so that Huang–Rhys factor can't be trusted. This isn't the light of a transition within V's own d or f shells, which wasn't calculated. This hybrid's light, as it's calculated here, wasn't checked against measurement.", "Where V has a partly filled d or f shell, its levels are less sure, since its starting structures and spins come from semilocal functionals, and a hybrid too can misplace such a shell.", "The charge −2 is stable by only 0.09 eV, which is within this method's error, so it may not be stable at all. In the study in r²SCAN, the last electron at a charge of −3 is bound hardly more deeply, if at all, than one that traps itself in the perfect crystal, which gains 0.39 eV with its self-interaction avoided. So it may belong or pass to the host, and that charge may not be stable. In such a compound of Pb and Ti, HSE06's gap may be too wide as well as too narrow, and the levels' depths err with it."], "on DD-RSH-CAM": ["Our DFT code then relaxed the perfect cell and six of the defect's structures in DD-RSH-CAM, on the same lattice. The perfect cell's atoms moved by up to 0.06 Å, which gained 0.17 eV, and the defect's structures were given the same moves beforehand. The valence-band top and the gap of 4.42 eV are DD-RSH-CAM's by our DFT code for the crystal's own cell, whose atoms were relaxed likewise, but on a k-mesh and with its symmetry kept. That widened the gap by 0.05 eV. DD-RSH-CAM's share of exact exchange falls from 100% at short range to 16% at long range, which is the inverse of the crystal's electronic permittivity, and is half way between at 0.3 Å. Where a band edge is made of d levels whose shell isn't full, DD-RSH-CAM's gap can be far too wide: by 1 to 3 eV in the monoxides from MnO to NiO (Liu et al., 2020, J. Phys.: Condens. Matter 32, 015502). In our tests it is 0.7 eV too wide in TiO₂, whose shell is empty, and in LiCoO₂, whose cobalt has no moment, it is 6.5 eV where HSE06 gives 4.2.", "At each structure's end our DFT code searched for a lower electronic state, with the net spin free. The atoms were held in that search, so it can miss a state that is lower only once they have moved. For the states that count it found none more than 0.03 eV lower.", "With r²SCAN, VASP also relaxed the states that are stable or nearly so in a larger supercell, of 130 atoms whose images lie 12.8 Å apart, and corrected them likewise. That changed their energies by 0.00 eV at +1, −0.03 eV at 0, −0.02 eV at −1 and −0.09 eV at −2. DD-RSH-CAM wasn't run in that cell, and its energies at those charges are given the same changes. Any other charge takes the change of the nearest one that was repeated.", "As the Fermi level rises through the gap, the defect's charge goes from +1 to 0, then −1, then −2, then −3. (+1/0) lies 1.55 eV above the valence-band top and 2.86 eV below the conduction-band bottom. (0/−1) lies 2.12 eV above the valence-band top and 2.29 eV below the conduction-band bottom. (−1/−2) lies 3.08 eV above the valence-band top and 1.34 eV below the conduction-band bottom. (−2/−3) lies 3.25 eV above the valence-band top and 1.16 eV below the conduction-band bottom.", "Counting from the valence-band top, the study from r²SCAN's energies, in HSE06's gap of 3.9 eV, has (+1/0) at 2.14 eV; (0/−1) at 2.48 eV; (−1/−2) at 2.89 eV. That puts (+1/0) 1.74 eV, (0/−1) 1.39 eV and (−1/−2) 0.98 eV below HSE06's conduction-band bottom.", "At a charge of +1, it has 6 O at 1.68 to 2.27 Å, where Zr had 6 O at 1.99 to 2.24 Å. At a charge of 0, with one unpaired electron and 85% of the atoms' spin on one V, it has 6 O at 1.66 to 2.36 Å, where Zr had 6 O at 1.99 to 2.24 Å. At a charge of −1, with two unpaired electrons and 91% of the atoms' spin on one V, it has 6 O at 1.92 to 2.15 Å, where Zr had 6 O at 1.99 to 2.24 Å. At a charge of −2, with three unpaired electrons and 87% of the atoms' spin on one V, it has 6 O at 2.11 to 2.19 Å, where Zr had 6 O at 1.99 to 2.24 Å. At a charge of −3, with two unpaired electrons and 66% of the atoms' spin on one V, it has 6 O at 2.10 to 2.19 Å, where Zr had 6 O at 1.99 to 2.24 Å.", "The defect's own relaxation in DD-RSH-CAM gained 0.13 eV at +1, 0.06 eV at 0, 0.06 eV at −1, 0.21 eV at −2 and 1.12 eV at −3.", "At a charge of 0 the defect can capture an electron from the conduction-band bottom, which frees 2.29 eV. The atoms then move, by 7.1 amu^½ Å in mass-weighted distance, and give 1.60 eV to phonons, so the emission peaks at 0.69 eV. Of that relaxation, 0.38 eV is the correction for the cell's size, mostly for the ions' polarisation beyond it. The motion and its forces are only those within the cell. By the forces that set off that motion, the phonons' mean energy is 81 meV. That makes the band 0.85 eV wide at half its height in the cold, and 0.89 eV at 300 K. The two states' parabolas cross 0.07 eV up, which is the classical barrier to capture without light. Any error in DD-RSH-CAM's gap passes into these energies. Stiff modes rule the phonons' mean energy, and far softer ones the atoms' motion, so that Huang–Rhys factor can't be trusted. This isn't the light of a transition within V's own d or f shells, which wasn't calculated. By these energies so much of what the capture frees goes to phonons that it would hardly give light, so its peak and width are only for information. This hybrid's light, as it's calculated here, wasn't checked against measurement.", "Where V has a partly filled d or f shell, its levels are less sure, since its starting structures and spins come from semilocal functionals, and a hybrid too can misplace such a shell.", "The charge −2 is stable by only 0.08 eV, which is within this method's error, so it may not be stable at all. In the study in r²SCAN, the last electron at a charge of −3 is bound hardly more deeply, if at all, than one that traps itself in the perfect crystal, which gains 0.39 eV with its self-interaction avoided. So it may belong or pass to the host, and that charge may not be stable."]}, "run_times": ["HSE06 single point, with a search for lower states, in our DFT code, 2 runs (60 atoms): 232 to 586 s each on 8 vCPUs (AMD EPYC).", "HSE06 relaxation, with a search for lower states, in our DFT code, 7 runs (60 atoms): 218 to 4,631 s each on 8 vCPUs (AMD EPYC, Intel Xeon).", "HSE06 band edges of the host in our DFT code (10 atoms): 26 s on 16 vCPUs (AMD EPYC).", "HSE06 relaxation of the host's own cell in our DFT code (10 atoms): 149 s on 8 vCPUs (Intel Xeon).", "HSE06 band edges of the host in our DFT code (10 atoms): 80 s on 8 vCPUs (Intel Xeon).", "DD-RSH-CAM single point, with a search for lower states, in our DFT code, 2 runs (60 atoms): 562 to 1,465 s each on 8 vCPUs (AMD EPYC).", "DD-RSH-CAM relaxation, with a search for lower states, in our DFT code, 7 runs (60 atoms): 348 to 13,461 s each on 8 vCPUs (AMD EPYC, Intel Xeon).", "DD-RSH-CAM band edges of the host in our DFT code (10 atoms): 46 s on 16 vCPUs (AMD EPYC).", "DD-RSH-CAM relaxation of the host's own cell in our DFT code (10 atoms): 126 s on 8 vCPUs (AMD EPYC).", "DD-RSH-CAM band edges of the host in our DFT code (10 atoms): 94 s on 8 vCPUs (AMD EPYC).", "HSE06 single point of a reference in our DFT code, 2 runs (1 to 2 atoms): 21 to 41 s each on 8 vCPUs (AMD EPYC).", "r²SCAN single point, with a search for lower states, in our DFT code, 5 runs (60 atoms): 42 to 217 s each on 8 vCPUs (AMD EPYC, Intel Xeon).", "r²SCAN single point of a reference in our DFT code, 2 runs (1 to 2 atoms): 3 to 8 s each on 8 vCPUs (AMD EPYC).", "G₀W₀ of the host in our DFT code (10 atoms): 34 s on 16 vCPUs (Intel Xeon).", "G₀W₀ of a doped supercell in our DFT code (60 atoms): 62 s on 16 vCPUs (AMD EPYC)."]}